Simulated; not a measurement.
{"formula": "CsPbNpO6", "space_group": "Imma", "property": "effective masses", "method": {"name": "r²SCAN without spin–orbit coupling or phonons, as the bare bands' conductivity masses, averaged over each edge's carriers at 300 K", "program": "The DFT code and BoltzTraP2 26.3.1"}, "notes": ["A carrier's mass is the harmonic mean over directions.", "The distance to the next band is the least at one k-point, among the states within 0.1 eV of the edge.", "A density-of-states mass gives the effective density of states at 300 K, and can lie under the conductivity mass where a band isn't parabolic.", "Values are capped at 50 mₑ. A heavier mass is only rough, and the interpolation's noise can make it far too light.", "In reality an actinide's 5f bands are much changed by spin–orbit coupling and by correlation, which are left out, so the figures for any edge that is made of them are only a rough guide.", "Coordinates of k are in the reciprocal axes of the conventional cell.", "The remaining notes are on the crystal's structure and ground state.", "The ground state's two gaps alone don't show whether spin–orbit coupling has inverted the bands.", "Where empty 5f levels set the gap, that in r²SCAN can be far narrower than a hybrid functional's, and we haven't tested it against measurement.", "With spin–orbit coupling a gap in r²SCAN is usually too narrow, unless the bands are inverted, so it needn't be nearer the real one than the gap without."], "caution": "Some of these results are doubtful; see the notes after them.", "structure": {"cell": {"a": 7.471, "b": 8.057, "c": 11.13}, "sites": [["Cs", "4e", 0, 0.25, 0.6129], ["Pb", "4c", 0.25, 0.25, 0.25], ["Np", "4a", 0, 0, 0], ["O", "4e", 0, 0.25, 0.3315], ["O", "4e", 0, 0.25, 0.9455], ["O", "16j", 0.185, 0.0512, 0.1184]], "relaxed_in": "r²SCAN", "starting_structure": "a calculated one from the Alexandria database"}, "values": {"electron_mass_mₑ": "over 50", "electron_masses_by_direction_mₑ": {"along b": 23, "along a": "over 50", "along c": "over 50"}, "electron_density_of_states_mass_mₑ": 28, "effective_density_of_conduction_states_at_300_K_per_cm3": 3.7e+21, "conduction_bottom_at": "Γ", "distance_to_the_next_conduction_band_eV": 0.0, "hole_mass_mₑ": 2.5, "hole_masses_by_direction_mₑ": {"along b": 1.8, "along a": 2.5, "along c": 3.9}, "hole_density_of_states_mass_mₑ": 2.7, "effective_density_of_valence_states_at_300_K_per_cm3": 1.1e+20, "valence_top_at": "zone-boundary point k = (0, 0, 1)", "distance_to_the_next_valence_band_eV": 0.01}, "ground_state": {"method": "r²SCAN", "program": "dft", "energy_above_hull_meV_per_atom": 72, "magnetic_order": "none"}, "notes_on_the_results": {"notes": ["The conduction band comes within 0.02 eV of its bottom at the zone-boundary point k = (0, 0, 1) too.", "Electrons, whose edge lies at Γ: 23.3 mₑ along b, 1400 along a and 2500 along c, with a harmonic mean of 68. Their band comes within 0.02 eV of that edge at the zone-boundary point k = (0, 0, 1), where the gap counts as direct. Their density-of-states mass, with all bands and valleys, is 28.1 mₑ. At the edge's own wavevector, the next band lies 0.08 eV higher. Among the states within 0.1 eV of the edge, that vertical distance falls to zero.", "The gap of these bands, 1.24 eV, is well under HSE06's with spin–orbit coupling, 2.08, so their edges may be other states than the real ones, or have other shapes."], "on_the_method": {"known_error": "We have no test on bands as narrow as its electrons', whose masses depend strongly on the functional, and whose real carriers often hop as small polarons."}}, "run_times": {"this_property": ["r²SCAN single point with band energies, 6 runs (18 atoms, 3×3×3 k-mesh): from 7 s (bands at 36 k-points) to 38 s (bands at 320 k-points) on 16 vCPUs (Intel Xeon), summing to 2.6 min.", "BoltzTraP2, band interpolation and Boltzmann transport (18 atoms, 8 bands, 533 irreducible k-points): 14 s on 4 vCPUs (Intel Xeon).", "Together these used 43 vCPU-minutes."]}}